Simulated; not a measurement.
{"formula": "La6MgGa2", "space_group": "Immm", "property": "electric field gradients and quadrupole couplings", "method": {"name": "r²SCAN", "program": "dft", "known_error": "In our tests on 74 crystals, none a known magnet or with a U, 83 quadrupole couplings lay typically 10% from the measured ones, but small ones can be far off, and in four salts with nearly degenerate d orbitals Fe's Mössbauer splittings were mostly 1.6 to 3 times too large."}, "notes": ["The gradients are for atoms at rest. Vzz is the tensor's principal value of largest size. A coupling is the size of eQVzz/h, for the isotope's tabulated quadrupole moment Q (Stone, IAEA, INDC(NDS)-0833, 2021). A site's number counts its element's sites in the structure's order.", "The gradients are those of the magnetic state, whose order, uneven filling of the orbitals or slight distortion can give a site a gradient or an asymmetry that the structure's symmetry forbids. Where it makes a site's atoms differ, the largest is given. An NQR line leaves out the hyperfine field of that order, which would split it."], "caution": "Some of these results are doubtful; see the notes after them.", "values": {"sites": {"La1": {"Vzz_1e21_V_per_m2": 4.19, "asymmetry": 0.83, "isotope": "139La", "quadrupole_coupling_size_MHz": 20.9, "highest_NQR_line_MHz": 4.13}, "La2": {"Vzz_1e21_V_per_m2": 10.9, "asymmetry": 0.36, "isotope": "139La", "quadrupole_coupling_size_MHz": 54.4, "highest_NQR_line_MHz": 11.5}, "La3": {"Vzz_1e21_V_per_m2": -15.1, "asymmetry": 0.36, "isotope": "139La", "quadrupole_coupling_size_MHz": 75.3, "highest_NQR_line_MHz": 15.9}, "Mg1": {"Vzz_1e21_V_per_m2": 0.24, "asymmetry": 0.53, "isotope": "25Mg", "quadrupole_coupling_size_MHz": 1.14, "highest_NQR_line_MHz": 0.326}, "Mg2": {"Vzz_1e21_V_per_m2": 0.46, "asymmetry": 0.74, "isotope": "25Mg", "quadrupole_coupling_size_MHz": 2.2, "highest_NQR_line_MHz": 0.609}, "Ga1": {"Vzz_1e21_V_per_m2": 4.97, "asymmetry": 0.01, "Vzz_axis": "along a (towards a neighbouring Ga)", "isotope": "69Ga", "quadrupole_coupling_size_MHz": 20.5, "highest_NQR_line_MHz": 10.3}, "Ga2": {"Vzz_1e21_V_per_m2": -1.6, "asymmetry": 0.43, "Vzz_axis": "along b", "isotope": "69Ga", "quadrupole_coupling_size_MHz": 6.63, "highest_NQR_line_MHz": 3.41}}}, "structure": {"cell": {"a": 10.436, "b": 10.347, "c": 11.035}, "sites": [["La", "8l", 0, 0.3005, 0.3258], ["La", "8m", 0.2011, 0, 0.2449], ["La", "8n", 0.1728, 0.2762, 0], ["Mg", "2a", 0, 0, 0], ["Mg", "2c", 0.5, 0.5, 0], ["Ga", "4e", 0.3438, 0, 0], ["Ga", "4j", 0.5, 0, 0.3821]], "relaxed_in": "r²SCAN", "starting_structure": "a calculated one from the Alexandria database"}, "ground_state": {"method": "r²SCAN", "program": "dft", "energy_above_hull_meV_per_atom": 47, "magnetic_order": "ferromagnetic", "kind_of_order_is_decided_in_this_method": false}, "notes_on_the_results": {"notes": ["By Löwdin's projections, Ga1's p orbital along the axis of Vzz holds 0.76 electrons, and the two across it 0.82 each on average; Ga2's p orbital along the axis of Vzz holds 0.83 electrons, and the two across it 0.82 each on average. These counts move charge from anions to cations, so they compare only between sites with like neighbours, and to about 0.03 electron. In our tests an imbalance of under 0.2 electron followed the gradient poorly.", "At La1, La2, La3, Mg1 and Mg2, a coarser mesh of k-points may change the gradient by up to a quarter, or by 0.04 × 10²¹ V/m² where it is small.", "Where the asymmetry is near 1, Vzz's sign and axis say little.", "The remaining notes are on the crystal's structure and ground state.", "The magnetic order is undecided, since the lowest states are too close to rank with confidence. DFT often gives a metal weak moments that the real one lacks, so this one's may not be real."]}, "run_times": {"this_property": ["r²SCAN single point with electric field gradients, 2 runs (18 atoms, spin-polarised): 68 s (192 k-points) and 2.4 min (288 k-points) on 16 vCPUs.", "r²SCAN single point (18 atoms, 192 k-points, spin-polarised): 2.9 min on 16 vCPUs (Intel Xeon).", "Together these used 1.7 vCPU-hours."]}}